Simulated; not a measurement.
{"formula": "Pb", "space_group": "Fm-3m", "property": "the elastic constants, and the bulk, shear and Young's moduli", "method": {"name": "small strains, starting from the crystal as relaxed in RPBE", "program": "our DFT code", "run_in": "RPBE", "as_run": ["Our DFT code strained the relaxed crystal, in RPBE."], "in_general": "The cell is strained slightly along each independent direction, its atoms are relaxed, and the elastic constants are read from the stresses, in the ground state's own method and magnetic order. The moduli are Hill's means for a dense polycrystal at 0 K. They say how a perfect crystal gives at first, and nothing of when it yields or breaks. Our DFT code, VASP or ABINIT gives the forces and stresses, and our own scripts fit the constants to them. Outside our DFT code they also relax the atoms, and they correct VASP's stress for its cutoff."}, "notes": ["Our DFT code strained the relaxed crystal, in RPBE."], "structure": {"cell": {"a": 5.109}, "sites": [["Pb", "4a", 0, 0, 0]], "relaxed_in": "RPBE", "starting_structure": "a measured one from the Crystallography Open Database"}, "values": {"bulk_modulus_in_GPa": 35, "shear_modulus_in_GPa": 10, "Young's_modulus_in_GPa": 28}, "notes_on_the_results": {"notes": ["Elastic constants in GPa (atoms relaxed under strains of about 2%): C₁₁ = 42.4, C₁₂ = 31.0, C₄₄ = 15.2.", "A polycrystal, by Hill's mean: bulk modulus 34.8 GPa, shear modulus 10.3 GPa, Young's modulus 28.0 GPa, Poisson's ratio 0.37."]}, "run_times": {"this_calculation": ["Our DFT code, RPBE relaxation in a fixed cell for the elastic constants, 2 runs (1 atom, 23×23×23 k-mesh, 1 step): 12 s each on 4 vCPUs (Intel Xeon)."]}}